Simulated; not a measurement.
{"formula": "Na6MnS4", "space_group": "P6_3mc", "property": "a calculation that gave no result", "of": {"calculation": "an absorption spectrum", "settings": {"gap": "HSE06", "wavelength": 589, "thickness": 500}}, "method": {"name": "an absorption spectrum, for the crystal as relaxed in r²SCAN", "program": "dft"}, "notes": ["The remaining notes are on the crystal's structure and ground state.", "r²SCAN can choose the wrong magnetic order, or give one to a crystal that really has none."], "caution": "The crystal's structure or ground state is in some doubt; see the notes after the results.", "structure": {"cell": {"a": 8.956, "c": 6.919}, "sites": [["Na", "6c", 0.1464, 0.8536, 0], ["Na", "6c", 0.4679, 0.5321, 0.3312], ["Mn", "2b", "1/3", "2/3", 0.7137], ["S", "2b", "1/3", "2/3", 0.0617], ["S", "6c", 0.1862, 0.8138, 0.6049]], "relaxed_in": "r²SCAN", "starting_structure": "a measured one from the Crystallography Open Database"}, "ground_state": {"method": "r²SCAN", "program": "dft", "energy_above_hull_meV_per_atom": 0, "magnetic_order": "antiferromagnetic"}, "notes_on_the_results": {"notes": ["It was stopped before it finished.", "The remaining notes are on the crystal's structure and ground state.", "Learned potentials relaxed some other structures of this formula and put them higher, and DFT didn't calculate them, so one may still be lower.", "Without a U, the gap in r²SCAN of a compound with moments on an open d shell can be several times too narrow."]}, "run_times": {"this_calculation": ["r²SCAN single point with independent-particle optics, unfinished (44 atoms, 108 k-points, 200 empty bands, spin-polarised): 5.0 h on 16 vCPUs (AMD EPYC)."]}}